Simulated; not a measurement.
{"formula": "PbSnF4", "space_group": "P4/nmm", "property": "large polarons", "method": {"name": "r²SCAN+rVV10, by Fröhlich's model and Feynman's solution of it, from the band masses, the Born charges and the vibrations at Γ, with the response to a field in r²SCAN", "program": "dft", "known_error": "In our tests on six simple semiconductors and halides, the electrons' coupling lay within 20% of the value that follows from measurements in five (listed by Devreese, arXiv:cond-mat/0004497) and was half of it in CuCl (whose measured phonon we took from memory), and holes, edges of d or f bands and compounds of Pb, Bi or Po weren't tested."}, "notes": ["The values leave out spin–orbit coupling.", "The remaining notes are on the crystal's structure and ground state.", "Without spin–orbit coupling, the gap in r²SCAN+rVV10 of a halide of Tl or Pb is typically about 10% too narrow.", "With spin–orbit coupling a gap in r²SCAN+rVV10 is usually too narrow, so it needn't be nearer the real one than the gap without."], "caution": "Some of these results are doubtful; see the notes after them.", "structure": {"origin_choice": 2, "cell": {"a": 4.263, "c": 10.314}, "sites": [["Pb", "2c", 0.25, 0.25, 0.125], ["Sn", "2c", 0.25, 0.25, 0.6267], ["F", "2a", 0.75, 0.25, 0], ["F", "2c", 0.25, 0.25, 0.829], ["F", "4f", 0.75, 0.25, 0.3078]], "relaxed_in": "r²SCAN+rVV10", "starting_structure": "a calculated one from the Materials Project"}, "values": {"electron_frohlich_coupling": null, "electron_polaron_binding_meV": null, "electron_polaron_mass_m_e": null, "hole_frohlich_coupling": null, "hole_polaron_binding_meV": null, "hole_polaron_mass_m_e": null, "mean_longitudinal_polar_phonon_meV": null}, "ground_state": {"method": "r²SCAN+rVV10", "program": "dft", "energy_above_hull_meV_per_atom": 0, "magnetic_order": "none"}, "notes_on_the_results": {"notes": ["A vibration at Γ is imaginary, at 29i cm⁻¹, so the crystal would distort. That vibration's kinetic energy is 46% Pb, 32% F and 22% Sn. The model can't be solved with that vibration. ε∞, which doesn't depend on the vibrations, is 3.69."]}, "run_times": {"this_property": ["r²SCAN+rVV10 finite-difference Γ-point phonons with their ground state (12 atoms, 64 k-points): 22 s on 16 vCPUs (AMD EPYC).", "r²SCAN DFPT permittivity and Born charges with their ground state (12 atoms, 64 k-points, further k-points of its own for the field's response): 10 s on 16 vCPUs (AMD EPYC).", "r²SCAN+rVV10 single point with band energies, 2 runs (12 atoms, 64 k-points): 8 s (bands at 1 k-point) and 10 s (bands at 49 k-points) on 4 vCPUs (Intel Xeon).", "r²SCAN+rVV10 single point with band energies (12 atoms, 64 k-points, bands at 190 k-points): 10 s on 16 vCPUs (Intel Xeon).", "Together these used 12 vCPU-minutes."]}}